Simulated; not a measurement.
{"step": "cyclo[C(CH(CH3)2)CHCHC(CH3)(O)CHCH]* → cyclo[C(CH(CH3)2)CHCC(CH3)(O)CHCH]* + H*", "face": "Ru(10-15)", "about": "Part of a network of reactions for the thermal atomic layer deposition of Ru on itself. The slab was cut from the crystal at rev-vdW-DF2's lattice (a = 2.711, c = 4.276 Å), and is 7.2 Å thick, with its lowest 50% of atoms held. It has narrow (0001) terraces, between steps of both close-packed sorts. In rev-vdW-DF2's tests of this slab with Cl, CO and an adatom, a finer k-mesh than the energies' moved an energy of adsorption by up to 0.01 eV (0.6%), a wider cell (where the site was the same) by 0.01 eV (0.6%), and more held layers by 0.13 eV (7.0%), where the percentages are of those energies' mean size.", "method": "Plane-wave PAW DFT in our DFT code. rev-vdW-DF2 made the structures and vibrations, from starts that learned potentials proposed, and r²SCAN+rVV10, optB88-vdW and RPBE are single points on those structures. optB88-vdW is close kin to rev-vdW-DF2, so their agreement shows little, and RPBE has no dispersion, so it binds large fragments too weakly. A star marks what is adsorbed. Each fragment is alone in its cell on a clean face, where a film that grows is crowded and rough. Energies are electronic, with no zero-point energy unless they say so. The slab is Ru100, with its lowest 50 atoms held, in a cell of 1.69 nm² by 25 Å, with a dipole correction. Its k-mesh is 2×2 shifted for structures and 2×2 shifted for energies, which are extrapolated from a Gaussian smearing of 0.2 eV. Each energy had a search for lower electronic states. rev-vdW-DF2's also tested for a magnet, and the other methods have spin only where it found one. Wavenumbers are with the slab held still, so by the reduced mass the stretch of a bond to one of its atoms is too low, by up to about half where that atom is much the lighter. Reactants and products are each at their lowest found, and apart, from runs that aren't among those timed here. Atoms count as bonded within 1.22 times the sum of their covalent radii plus 0.1 Å, and hollows of different stacking aren't told apart.", "search": "The learned potential PET-MAD began 18 scans and 40 guesses with the bonds half made, and refined the lowest, which it also tried at 24 other places. Another learned potential climbed from 32 copies of the lowest tops. DFT tried 3 of the lowest paths, and a lower one may exist. Moves between sites and conformers are taken to be faster than the step. One calculator jumped between all these structures, which is the likely cause of any warning on its trajectory's energy.", "known_errors": ["Against 15 barriers of small molecules on Ru, Rh, Ir and NiAl, derived from measurements (three are those of functionals that match molecular beams, one of them RPBE), the mean absolute error was 0.41 eV (46% of the mean size) in rev-vdW-DF2, 0.50 (55%) in r²SCAN+rVV10, 0.35 (39%) in optB88-vdW and 0.16 (18%) in RPBE. On average rev-vdW-DF2 put the 7 from the gas 0.56 eV (77%) too low, the 5 splittings on the surface 0.29 eV (31%) too low and the 3 recombinations 0.28 eV (22%) too high. In rev-vdW-DF2, 29 differences between them of over 0.2 eV (0.87 on average) were 58% off, and 86% had the right sign. So rev-vdW-DF2 missed our pass mark (0.2 eV and 25%, with differences under 50% off and 85% right in sign). RPBE met it. Trends between faces are barely tested. No measured case had a halogen, a precursor or a large ligand, or was on Mo or a silicide.", "A random 162 steps were searched again on PET-MAD alone, about three times as hard and from another seed. In rev-vdW-DF2 its top was over 0.1 eV lower (about 14% of a typical barrier) in 24, and that much higher in 11. Only 10 of the lower ones were converged saddles that lead to the products, and those were at most 0.5 eV lower.", "As a test of the program alone, VASP made r²SCAN+rVV10 single points on the same structures for 1099 steps of smaller fragments without spin. Its barriers differed from our DFT code's by a mean 0.004 eV (0.6% of their mean size), and by at most 0.03."], "outcome": "The top is a saddle that was converged on DFT's forces, with a negative curvature along its mode. DFT relaxations from its two sides gave the structures before and after it. Those could stop at 0.05 eV/Å, so either may be a shelf and no true minimum.", "top_above_the_reactants_eV": {"rev-vdW-DF2": 0.62, "r²SCAN+rVV10": 0.58, "optB88-vdW": 0.76, "RPBE": 1.05, "range": "0.47 eV, 62% of their mean size (0.18 eV without RPBE)"}, "reaction_energy_eV": {"rev-vdW-DF2": -0.14, "r²SCAN+rVV10": -0.26, "optB88-vdW": -0.02, "RPBE": 0.27, "range": "0.53 eV, 307% of their mean size (0.24 eV without RPBE)", "signs": "differ, but only by RPBE's"}, "rates": {"about": "By transition-state theory, at kT/h over the highest in free energy of the top and the two sides, with no tunnelling, diffusion or count of equivalent paths. Where two fragments meet, a constant is per site, and is to be multiplied by both coverages. The adsorbate's atoms vibrate harmonically on a rigid slab, with imaginary modes and those under 50 cm⁻¹ raised to that, which understates the entropy of what is loosely bound.", "°C": [200, 300, 400], "forward": {"rev-vdW-DF2_zero_point_change_to_the_top_eV": -0.17, "rev-vdW-DF2_prefactor_over_the_top_at_300_°C_per_s": "1.5e+12", "log10_rate_constant_per_s": {"rev-vdW-DF2": [7.3, 8.2, 8.8], "r²SCAN+rVV10": [7.8, 8.6, 9.2], "optB88-vdW": [5.9, 7.0, 7.8], "RPBE": [2.8, 4.5, 5.6], "range": [5.0, 4.1, 3.6], "range_without_RPBE": [1.9, 1.6, 1.4]}}, "backward": {"rev-vdW-DF2_zero_point_change_to_the_top_eV": -0.01, "rev-vdW-DF2_prefactor_over_the_top_at_300_°C_per_s": "8.2e+12", "log10_rate_constant_per_s": {"rev-vdW-DF2": [4.9, 6.3, 7.3], "r²SCAN+rVV10": [4.1, 5.7, 6.8], "optB88-vdW": [4.7, 6.1, 7.2], "RPBE": [4.6, 6.1, 7.2], "range": [0.8, 0.6, 0.5], "range_without_RPBE": [0.8, 0.6, 0.5]}}}, "in_rev-vdW-DF2": {"apart": {"cyclo[C(CH(CH3)2)CHCHC(CH3)(O)CHCH]*": "C to 1 Ru (×5); O to 2 Ru", "cyclo[C(CH(CH3)2)CHCC(CH3)(O)CHCH]*": "H to 1 Ru; C to 1 Ru (×3); C to 2 Ru (×2); O to 2 Ru", "H*": "H to 2 Ru"}, "along_the_path": {"before": {"eV_against_the_top_on_the_structures_mesh": -0.19, "parting_C14–H15_Å": 1.18, "bonded": "H to 1 Ru (×2); C to 1 Ru (×3); C to 2 Ru (×2); O to 2 Ru"}, "top": {"eV_against_the_top_on_the_structures_mesh": 0.0, "parting_C14–H15_Å": 1.55, "bonded": "H to 1 Ru (×2); C to 1 Ru (×4); C to 2 Ru; O to 2 Ru"}, "after": {"eV_against_the_top_on_the_structures_mesh": -0.68, "parting_C14–H15_Å": 2.64, "bonded": "H to 1 Ru; C to 1 Ru (×4); C to 2 Ru; H to 2 Ru; O to 2 Ru"}}, "at_the_top": {"bonds_to_the_slab_Å": {"H10–Ru(s)": [1.97], "C11–Ru(s)": [2.18], "C12–Ru(s)": [2.4], "C14–Ru(s)": [2.12, 2.13], "H15–Ru(s)": [1.69], "O21–Ru(s)": [2.04, 2.14], "C22–Ru(s)": [2.17], "C24–Ru(s)": [2.34]}, "own_bonds_Å": {"C1–C5": 1.54, "C5–C7": 1.53, "C5–C11": 1.53, "C11–C12": 1.44, "C12–C14": 1.46, "C14–C16": 1.53, "C16–C17": 1.53, "C16–O21": 1.44, "C16–C22": 1.52, "C11–C24": 1.47, "C22–C24": 1.44}, "bader_charge_e": -1.1, "bader_charges_e": {"C1": 0.02, "C5": 0.09, "C7": -0.02, "C11": -0.09, "C12": -0.13, "C14": -0.26, "C16": 0.5, "C17": 0.02, "O21": -0.97, "C22": -0.11, "C24": -0.15}, "work_function_eV": {"clean": 4.87, "with_it": 4.19}, "d_band_centre_of_the_bonded_atoms_when_clean_eV": -1.45, "largest_move_of_a_slab_atom_Å": 0.12, "wavenumbers_cm-1": "872i 58 88 106 139 176 192 206 212 235 265 271 299 318 336 361 402 464 471 474 513 546 557 578 607 628 699 737 774 827 846 854 860 887 910 948 949 989 1032 1046 1073 1083 1095 1143 1153 1188 1222 1269 1282 1309 1315 1339 1349 1355 1375 1389 1425 1428 1442 1447 1494 1753 2527 2846 2891 2907 2935 2939 2955 2997 3002 3003 3011 3013 3031", "structure_Å": "C1 0.00 0.00 3.83; H2 1.02 0.40 3.75; H3 0.06 -1.05 4.17; H4 -0.53 0.58 4.60; C5 -0.73 0.10 2.48; H6 -0.74 1.17 2.18; C7 -2.18 -0.34 2.62; H8 -2.60 -0.01 3.59; H9 -2.33 -1.43 2.56; H10 -2.86 0.22 1.90; C11 0.08 -0.63 1.40; C12 1.23 0.07 0.89; H13 1.22 1.17 1.02; C14 2.54 -0.54 0.67; H15 3.38 0.58 1.34; C16 2.81 -1.87 1.37; C17 3.35 -1.69 2.79; H18 2.64 -1.13 3.41; H19 4.30 -1.15 2.76; H20 3.52 -2.68 3.25; O21 3.79 -2.66 0.66; C22 1.54 -2.71 1.36; H23 1.66 -3.69 1.84; C24 0.25 -2.09 1.45; H25 -0.53 -2.68 1.98; Ru(s) -3.03 -0.32 0.01; Ru(s) -0.49 -0.48 -0.69; Ru(s) 2.14 -0.61 -1.42; Ru(s) 4.20 0.53 -0.13; Ru(s) 3.42 -3.03 -1.42; Ru(s) 5.49 -1.89 -0.17; Ru(s) 0.80 -2.92 -0.66"}}, "notes": ["Whatever has over nine atoms other than H is in a wider cell than the rest. Each energy is taken against its own cell's clean slab."], "run_times": ["a search for a fragment's poses with the learned potential PET-MAD (125 atoms): 856 s on 16 vCPUs (AMD EPYC).", "a search for a step's saddles with the learned potential PET-MAD (125 atoms): 1,425 s on 16 vCPUs (Intel Xeon).", "rev-vdW-DF2 search for a saddle and its ends in our DFT code, with the learned potential PET-MAD choosing the steps, 2 runs (125 atoms): 740 to 1,680 s each on 16 vCPUs (AMD EPYC, Intel Xeon).", "rev-vdW-DF2 relaxation of a slab in our DFT code (100 atoms): 60 s on 16 vCPUs (AMD EPYC).", "rev-vdW-DF2 single point on a slab in our DFT code, with a search for lower electronic states, 3 runs (100 to 125 atoms): 44 to 1,117 s each on 16 vCPUs (AMD EPYC, Intel Xeon).", "r²SCAN+rVV10 single point on a slab in our DFT code, with a search for lower electronic states, 2 runs (100 to 125 atoms): 226 to 436 s each on 16 vCPUs (AMD EPYC).", "optB88-vdW single point on a slab in our DFT code, with a search for lower electronic states, 2 runs (100 to 125 atoms): 54 to 267 s each on 16 vCPUs (AMD EPYC, Intel Xeon).", "RPBE single point on a slab in our DFT code, with a search for lower electronic states, 2 runs (100 to 125 atoms): 59 to 81 s each on 16 vCPUs (Intel Xeon).", "searches for saddles and their ends with a learned potential, and not DFT (125 atoms): 21 s on one shared H100.", "rev-vdW-DF2 force constants of an adsorbate by finite differences in our DFT code, 5 runs (125 atoms): 1,159 to 4,236 s each on 16 vCPUs (AMD EPYC, Intel Xeon)."]}